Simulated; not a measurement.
{"formula": "La2RhSi3", "space_group": "P6/mmm", "property": "relaxed structure and formation energy", "method": {"name": "r²SCAN", "program": "dft", "known_error": "On alloys and other crystals with few anions or none in our tests, it missed measured formation enthalpies by 0.05 eV per atom and volumes by 1.5% on average. Its competing phases and elements may have used any of our builds. Put on one zero, their energies agreed within 0.13 meV per atom in nine of ten, but about one magnetic run in fifty ended in another state."}, "notes": ["A learned potential took the relaxation's first steps, and DFT finished it. No distortion of lower symmetry was looked for, except any that an order of spins or orbitals brings, so the crystal may be unstable against one.", "The hull is built from a list of measured and predicted phases of these elements, in the same method. Most of those were relaxed by a learned potential and then loosely by DFT, which in a few left the potential's cell as it was.", "In our tests the cohesive energies of 22 transition metals missed by 0.4 eV per atom on average, and a compound carries its elements' errors in proportion.", "The states at the Fermi level are averaged over about 0.1 eV.", "A label such as La1 counts that element's sites, in the structure's order.", "The formation energy is relative to double hcp La, fcc Rh and diamond Si.", "The relaxed crystal is itself among the listed phases, one from the Materials Project."], "structure": {"cell": {"a": 8.295, "c": 4.369}, "sites": [["La", "1a", 0, 0, 0], ["La", "3f", 0.5, 0, 0], ["Rh", "2d", "1/3", "2/3", 0.5], ["Si", "6m", 0.1667, 0.3334, 0.5]], "relaxed_in": "r²SCAN", "before_relaxation": {"source": "a calculated one from the Alexandria database", "space_group": "P6/mmm", "cell": {"a": 8.33, "c": 4.314}, "sites": [["La", "1a", 0, 0, 0], ["La", "3f", 0.5, 0, 0], ["Rh", "2d", "1/3", "2/3", 0.5], ["Si", "6m", 0.1659, 0.3318, 0.5]]}}, "values": {"formation_energy_eV_per_atom": -0.989, "energy_above_hull_meV_per_atom": 0, "cohesive_energy_eV_per_atom": 5.54, "band_gap_eV": 0.0, "states_at_fermi_level_per_eV_per_atom": 0.35, "unenhanced_sommerfeld_coefficient_mJ_per_K2_per_mol_of_atoms": 0.82, "density_g_per_cm3": 5.93, "volume_Å3_per_atom": 21.69, "magnetic_order": "none", "dimensions_of_bonding": 3, "is_polar": false, "nearest_neighbours_Å": {"Rh–Si": 2.39, "La–Si": 3.24}, "neighbours": {"La1": "12 Si at 3.24 Å", "La2": "8 Si at 3.24 Å and 4 Rh at 3.24 Å", "Rh": "3 Si at 2.39 Å and 6 La at 3.24 Å", "Si": "1 Rh at 2.39 Å, 2 Si at 2.39 Å and 6 La at 3.24 Å"}, "lowest_mixture_of_other_formulas": [{"formula": "LaRhSi2", "space_group": "Cmcm", "share_of_atoms": 0.667, "formation_energy_eV_per_atom": -0.989, "structure_is_by_analogy": true}, {"formula": "LaSi", "space_group": "Cmcm", "share_of_atoms": 0.333, "formation_energy_eV_per_atom": -0.809, "structure_is_from": "the Materials Project"}], "energy_above_that_mixture_meV_per_atom": -60}, "notes_on_the_results": {"notes": ["No other structure of this formula was found to lie lower.", "No lower state came from starting with parallel spins."]}, "run_times": {"relaxation_and_ground_state": ["The learned potential PET-MAD, first guess at the structure, which DFT may not use (12 atoms): 16 s on 4 vCPUs (AMD EPYC).", "r²SCAN single point, 5 runs (12 atoms): from 8 s (200 k-points, light settings) to 18 s (200 k-points, spin-polarised, light settings) on 4 vCPUs (AMD EPYC), summing to 74 s.", "r²SCAN relaxation (12 atoms, 225 k-points, 5 steps): 8 s on 16 vCPUs (AMD EPYC).", "r²SCAN single point with band energies (12 atoms, 225 k-points, bands at 98 k-points): 12 s on 16 vCPUs (AMD EPYC).", "Together these used 11 vCPU-minutes."]}}